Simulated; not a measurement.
{"formula": "Cr5Ge3", "space_group": "I4/mcm", "property": "dilute substitutional solute", "of": {"solute": "Ga"}, "method": {"name": "r²SCAN supercell, relaxed in a fixed cell and corrected for its strain", "program": "dft", "known_error": "In pure non-magnetic metals, plain r²SCAN missed 22 measured heats of solution by 0.13 eV on average and up to 0.5, 32 changes of volume by 0.6 Å³ and up to 3.8, with transition metals' the worst, and 18 bindings with a vacancy by 0.07 eV and up to 0.2, and all three heats at saturation were 0.3 to 0.7 eV too high; no compound was checked; no magnet was checked in this functional."}, "notes": ["One atom of Ga took the place of one of Ge or Cr in an antiferromagnetic supercell of 48 atoms that repeats every 9.7 Å, and the atoms were relaxed in the fixed cell. Each of four unlike sites was calculated.", "An element's sites are numbered in the order in which the structure lists them.", "The remaining notes are on the crystal's structure and ground state.", "r²SCAN can give a metal moments that are too large, or that the real one lacks, and can choose the wrong order.", "r²SCAN's large moments on Cr made several metals' volumes over 5% too large in our tests."], "caution": "The crystal's structure or ground state is in some doubt; see the notes after the results.", "structure": {"cell": {"a": 9.737, "c": 4.964}, "sites": [["Cr", "4b", 0, 0.5, 0.25], ["Cr", "16k", 0.0761, 0.2319, 0], ["Ge", "4a", 0, 0, 0.25], ["Ge", "8h", 0.1668, 0.6668, 0]], "relaxed_in": "r²SCAN", "starting_structure": "a calculated one from the Materials Project"}, "values": {"replaces": "Ge", "site": ["Ge", "4a", 0, 0, 0.25], "heat_of_solution_from_its_element_eV": -0.45, "chemical_potential_of_the_replaced_atom_for_that_heat_from_its_element_eV": -0.03, "heat_of_solution_at_saturation_eV": -0.03, "change_of_volume_Å3_per_solute_atom": -1.1}, "ground_state": {"method": "r²SCAN", "program": "dft", "energy_above_hull_meV_per_atom": 0, "magnetic_order": "antiferromagnetic"}, "notes_on_the_results": {"notes": ["Its heat of solution on Ge1 is −0.45 eV, counted from α-Ga (space group Cmce), so dissolving it gives off heat. That is for the growth of the host that favours the solute most, with a chemical potential, counted from the element at 0 K, of −0.03 eV for Ge, in equilibrium with elemental Cr. The heat would be −0.05 eV on Ge2, 0.49 eV on Cr1 and 0.74 eV on Cr2, in the growth that favours each. So those differences needn't be site preferences. The Ga prefers the site of Ge1 to that of Cr1 by 0.96 eV where the host is grown poorest in Ge, and the site of Ge1 to that of Cr1 by 0.91 eV where it is poorest in Cr. At saturation the heat on Ge1 is −0.03 eV, with chemical potentials, counted from the elements at 0 K, of −0.39 eV for Ga and 0.00 eV for Ge, in equilibrium with solid Cr₅GaGe₂ from our own calculations. That heat depends on how stable solid Cr₅GaGe₂ really is, for which only a predicted structure was used. With little or no cost even then, it may dissolve far beyond the dilute limit, or form a compound that isn't listed.", "With the Ga on Ge1, relaxing moves the nearest atoms: 2 Ge by 0.03 Å inwards; 8 Cr by 0.01 Å outwards. The Ga stays on the site, and as nearest neighbours has 2 Ge at 2.45 Å and 8 Cr at 2.66 to 2.73 Å. By the cell's stress and the host's bulk modulus, each atom of Ga would shrink the crystal by 1.1 Å³, or 8% of a mean atom's volume. The Ga has next to no moment.", "On Ge2 the Ga would change the volume by −0.3 Å³, and has 10 Cr at 2.58 to 2.84 Å. On Cr1 it would change the volume by +1.9 Å³, and has 6 Cr at 2.50 to 2.97 Å and 4 Ge at 2.64 Å. On Cr2 it would change the volume by +5.2 Å³, and has 6 Ge at 2.55 to 3.00 Å and 5 Cr at 2.60 to 2.90 Å.", "No site between the atoms was calculated. Each cell was relaxed again after the Ga had been pushed 0.3 Å off its place, so that no symmetry could hold it. That gained no more than 0.02 eV. A lower form may still have been missed. Zero-point motion and the entropy of vibrations are left out.", "The remaining notes are on the crystal's structure and ground state.", "In its magnetic order, a distortion shifts atoms by up to 0.08 Å, which is averaged out in the structure that is given."]}, "run_times": {"this_property": ["Choice of a supercell: 2 s on 16 vCPUs (AMD EPYC).", "r²SCAN single point (16 atoms, 600 k-points, spin-polarised): 3.6 min on 16 vCPUs (AMD EPYC).", "r²SCAN single point, 6 runs (spin-polarised): from 1.9 min (16 atoms, 600 k-points) to 7.0 min (48 atoms, 200 k-points) on 16 vCPUs (AMD EPYC), summing to 27 min.", "r²SCAN relaxation in a fixed cell, 12 runs (48 atoms, 3×3×3 k-mesh, spin-polarised): from 49 s (4 steps) to 3.9 min (6 steps) on 16 vCPUs, summing to 24 min.", "Together these used 14 vCPU-hours.", "Its runs, timed or not, include those on the perfect crystal, but not any shared ones behind its elements' energies and its competing phases."]}}